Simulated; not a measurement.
{"formula": "C12H12N2O5", "space_group": "P-1", "property": "relaxed structure and formation energy", "method": {"name": "r²SCAN+rVV10", "program": "dft", "known_error": "On molecular and organic crystals with hydrogen in our tests, none with a Hubbard U, it put 14 formation energies 0.1 eV per atom below their measured enthalpies, and made volumes 5% too small, on average. Its competing phases and elements may have used any of our builds. Put on one zero, their energies agreed within 0.13 meV per atom in nine of ten, but about one magnetic run in fifty ended in another state."}, "notes": ["The hull is built from a list of measured and predicted phases of these elements, in the same method. Most of those were relaxed by a learned potential and then loosely by DFT, which in a few left the potential's cell as it was.", "The formation energy leaves out zero-point energy, which matters with so much hydrogen.", "The cohesive energy is relative to free atoms, and not to free molecules.", "An organic compound can lie far above the hull and still keep, since its bonds change only over high barriers.", "The groups are judged by their atoms' distances, and leave out bonds to metals.", "A label such as C1 counts that element's sites, in the structure's order.", "The formation energy is relative to graphite, H₂ molecules, O₂ molecules and N₂ molecules.", "Our list of phases has no other structure of this formula, so none was compared.", "In a crystal of molecules, the gap in r²SCAN+rVV10 was typically 35 to 45% narrower than by G₀W₀ in our tests."], "values": {"formation_energy_eV_per_atom": -0.256, "energy_above_hull_meV_per_atom": 316, "cohesive_energy_eV_per_atom": 4.91, "band_gap_eV": 2.66, "gap_is_direct": false, "least_direct_gap_eV": 2.79, "density_g_per_cm3": 1.6, "volume_Å3_per_atom": 8.85, "magnetic_order": "none", "covalent_groups_of_non_metals_per_formula_unit": {"C12H12N2O5": 1}, "dimensions_of_bonding": 0, "is_polar": false, "nearest_neighbours_Å": {"C–H": 1.08, "C–O": 1.22, "O–N": 1.23, "C–C": 1.38, "C–N": 1.38}, "neighbours": {"C1 and C11": "1 O at 1.22 Å, 1 N at 1.38 to 1.40 Å and 1 C at 1.50 to 1.51 Å", "C2": "2 H at 1.09 Å (107° apart), 1 O at 1.42 Å and 1 C at 1.51 Å (O–C–C 108°)", "C3, C4, C9 and C10": "1 H at 1.08 to 1.09 Å and 2 C at 1.38 to 1.40 Å (C–C–C 119 to 120°)", "C5": "2 H at 1.09 Å (109° apart), 1 N at 1.47 Å and 1 C at 1.53 Å (N–C–C 103°)", "C6": "2 C at 1.39 Å and 1 N at 1.44 Å", "C7": "1 O at 1.35 Å and 2 C at 1.40 Å", "C8 and C12": "2 H at 1.09 to 1.10 Å (107 to 108° apart) and 2 C at 1.50 to 1.53 Å (C–C–C 104 to 105°)", "H1, H2, H3, H4, H5, H6, H7, H8, H9, H10, H11 and H12": "1 C at 1.08 to 1.10 Å", "O1 and O4": "1 N at 1.23 Å", "O2": "2 C at 1.35 and 1.42 Å (117° apart)", "O3 and O5": "1 C at 1.22 Å", "N1": "2 O at 1.23 Å (123° apart) and 1 C at 1.44 Å", "N2": "3 C (1 at 1.38, 1 at 1.40 and 1 at 1.47 Å)"}, "lowest_mixture_of_other_formulas": [{"formula": "(NH4)2CO3·H2O", "space_group": "Pnma", "share_of_atoms": 0.548, "formation_energy_eV_per_atom": -0.855, "structure_is_from": "OQMD"}, {"formula": "C", "share_of_atoms": 0.355}, {"formula": "H2O", "space_group": "R-3", "share_of_atoms": 0.097, "formation_energy_eV_per_atom": -1.067, "structure_is_from": "the Materials Project"}], "energy_above_that_mixture_meV_per_atom": 316}, "structure": {"cell": {"a": 5.156, "b": 8.616, "c": 12.755, "alpha": 79.66, "beta": 80.38, "gamma": 85.48}, "sites": [["C", "2i", 0.034, 0.1355, 0.2806], ["C", "2i", 0.035, 0.792, 0.6184], ["C", "2i", 0.0671, 0.6846, 0.4241], ["C", "2i", 0.0734, 0.6335, 0.3269], ["C", "2i", 0.0755, 0.8889, 0.8959], ["C", "2i", 0.1229, 0.3105, 0.7351], ["C", "2i", 0.1332, 0.207, 0.5423], ["C", "2i", 0.3244, 0.8418, 0.947], ["C", "2i", 0.3223, 0.2024, 0.703], ["C", "2i", 0.3269, 0.1503, 0.6068], ["C", "2i", 0.3442, 0.7117, 0.7949], ["C", "2i", 0.4309, 0.6919, 0.9034], ["H", "2i", 0.036, 0.0161, 0.8771], ["H", "2i", 0.0334, 0.6634, 0.6403], ["H", "2i", 0.0989, 0.1641, 0.0539], ["H", "2i", 0.2197, 0.6413, 0.4722], ["H", "2i", 0.2298, 0.5521, 0.2986], ["H", "2i", 0.2341, 0.8212, 0.5784], ["H", "2i", 0.2841, 0.8235, 0.0347], ["H", "2i", 0.335, 0.5877, 0.9522], ["H", "2i", 0.3578, 0.3325, 0.1024], ["H", "2i", 0.4655, 0.9342, 0.9194], ["H", "2i", 0.472, 0.1597, 0.7525], ["H", "2i", 0.4801, 0.0649, 0.5818], ["O", "2i", 0.046, 0.5319, 0.1394], ["O", "2i", 0.1545, 0.1491, 0.4497], ["O", "2i", 0.2261, 0.0463, 0.2649], ["O", "2i", 0.2906, 0.3095, 0.8914], ["O", "2i", 0.4302, 0.6426, 0.7203], ["N", "2i", 0.1222, 0.3661, 0.8353], ["N", "2i", 0.1321, 0.824, 0.7951]], "relaxed_in": "r²SCAN+rVV10", "before_relaxation": {"source": "a measured one from the Crystallography Open Database", "space_group": "P-1", "cell": {"a": 5.281, "b": 8.737, "c": 12.984, "alpha": 80.47, "beta": 81.43, "gamma": 83.88}, "sites": [["C", "2i", 0.033, 0.1395, 0.2844], ["C", "2i", 0.0375, 0.7892, 0.6158], ["C", "2i", 0.0669, 0.6858, 0.4219], ["C", "2i", 0.0712, 0.6367, 0.3251], ["C", "2i", 0.0746, 0.8854, 0.8905], ["C", "2i", 0.1245, 0.3061, 0.7343], ["C", "2i", 0.1311, 0.208, 0.5437], ["C", "2i", 0.3218, 0.8401, 0.9405], ["C", "2i", 0.323, 0.2003, 0.7014], ["C", "2i", 0.3259, 0.1504, 0.6058], ["C", "2i", 0.341, 0.7072, 0.7921], ["C", "2i", 0.4296, 0.6901, 0.8988], ["H", "2i", 0.0386, 0, 0.8768], ["H", "2i", 0.0405, 0.6743, 0.632], ["H", "2i", 0.0741, 0.1607, 0.0639], ["H", "2i", 0.1983, 0.6473, 0.4645], ["H", "2i", 0.2058, 0.5652, 0.3003], ["H", "2i", 0.2095, 0.8172, 0.5807], ["H", "2i", 0.2847, 0.8223, 0.0184], ["H", "2i", 0.3614, 0.5983, 0.9458], ["H", "2i", 0.3804, 0.3212, 0.1075], ["H", "2i", 0.4433, 0.9219, 0.9185], ["H", "2i", 0.4546, 0.1628, 0.744], ["H", "2i", 0.4593, 0.0773, 0.5821], ["O", "2i", 0.042, 0.5399, 0.1385], ["O", "2i", 0.1531, 0.1505, 0.4507], ["O", "2i", 0.2228, 0.0506, 0.2689], ["O", "2i", 0.2884, 0.2983, 0.8909], ["O", "2i", 0.4258, 0.6359, 0.72], ["N", "2i", 0.1232, 0.3584, 0.8355], ["N", "2i", 0.1314, 0.8198, 0.7912]]}}, "measured": ["Measured at 160 K: a = 5.281 Å, b = 8.737 Å, c = 12.984 Å, α = 80.47°, β = 81.43° and γ = 83.88° (Thamotharan et al., Acta Crystallographica C, 2003; COD 2013516). The relaxed volume is 5.7% smaller. In the measured cell, the relaxed fractional coordinates put every atom but H within 0.11 Å of its measured place, and every H within 0.22 Å. A measured place of H is often rough, above all where it was found with X-rays, which hardly see H and put it too near the atom that it is bonded to."], "notes_on_the_results": {"notes": ["DFT reaches this structure both by itself and after a learned potential has taken the relaxation's first steps. No distortion of lower symmetry was looked for, except any that an order of spins or orbitals brings, so the crystal may be unstable against one.", "Its volume ends 6% smaller than in the measured structure from which it began. The calculation leaves out thermal and zero-point expansion.", "The strongest bonds, judged by their lengths, form separate C₁₂H₁₂O₅N₂ groups, and the shortest contact between those is H–H at 2.27 Å. Between atoms other than H it is C–O at 2.94 Å.", "No moments survive from a start with parallel spins.", "The band gap is indirect, from a point near k = (−0.05, 0.3, 0.17) to the zone-boundary point k = (0.5, 0, 0.5). The least direct gap lies at a point near k = (−0.4, 0.09, 0.24). Here k is in the reciprocal axes of the conventional cell."]}, "run_times": {"relaxation_and_ground_state": ["The learned potential PET-MAD, first guess at the structure, which DFT may not use (62 atoms): 39 s on 4 vCPUs (Intel Xeon).", "r²SCAN+rVV10 single point, 2 runs (62 atoms, 20 k-points, spin-polarised): 14 to 17 s each on 16 vCPUs (AMD EPYC).", "r²SCAN+rVV10 relaxation, 4 runs (62 atoms): from 10 s (20 k-points, 2 steps) to 26 s (20 k-points, 14 steps) on 16 vCPUs (AMD EPYC), summing to 81 s.", "r²SCAN+rVV10 single point with band energies, 2 runs (62 atoms, 20 k-points): 12 s (bands at 52 k-points) and 16 s (bands at 81 k-points) on 16 vCPUs (AMD EPYC).", "Together these used 40 vCPU-minutes."]}}